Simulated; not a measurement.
{"formula": "BaGa2(P2O7)2", "space_group": "P-1", "property": "Seebeck coefficient against doping and temperature", "of": {"carriers": "holes"}, "method": {"name": "Boltzmann equation at a constant relaxation time, on r²SCAN's bands with spin–orbit coupling", "program": "The DFT code and BoltzTraP2 26.3.1", "known_error": "In our only tests with gaps over 1 eV in r²SCAN, on three oxides and TiCoSb, whose gaps reach 2.2 eV, it fell short of all 14 measured coefficients, typically by a third."}, "notes": ["BoltzTraP2 interpolated the bands from 285 k-points that symmetry leaves distinct, and misses further points near the edges by about 2 meV.", "Each mass is that of one parabolic band with as many holes and the same conductivity or Seebeck coefficient.", "The values without an axis are for grains of all orientations side by side. In so low a symmetry the axes are the conductivity's principal ones, which are found anew at each doping and temperature.", "While one sign of carrier conducts, the coefficient depends on how the relaxation time changes with energy, and not on its length. The second set of values has scattering in proportion to the density of states, which in doped crystals missed measurements by more, nearly always falling short, and sometimes had the wrong sign.", "Doping only moves the Fermi level in the static crystal's bands, which is crude at 10²¹ per cm³. Phonon drag and polarons are left out, and whether the crystal can be so doped or so heated isn't calculated.", "The remaining notes are on the crystal's structure and ground state.", "The gap in r²SCAN is typically 20 to 30% too narrow, by our tests."], "caution": "Some of these results are doubtful; see the notes after them.", "structure": {"cell": {"a": 6.104, "b": 6.173, "c": 7.823, "alpha": 96.6, "beta": 101.47, "gamma": 105.29}, "sites": [["Ba", "1a", 0, 0, 0], ["Ga", "2i", 0.3752, 0.6915, 0.2285], ["P", "2i", 0.1827, 0.4641, 0.8071], ["P", "2i", 0.4813, 0.2451, 0.3361], ["O", "2i", 0.0678, 0.6828, 0.2672], ["O", "2i", 0.2157, 0.6416, 0.9695], ["O", "2i", 0.2574, 0.6038, 0.6573], ["O", "2i", 0.3134, 0.3637, 0.2401], ["O", "2i", 0.3338, 0.3047, 0.841], ["O", "2i", 0.4316, 0.0159, 0.2172], ["O", "2i", 0.4672, 0.232, 0.5233]], "relaxed_in": "r²SCAN", "starting_structure": "a guess, made by putting other elements into another crystal's structure, and relaxing or resizing it with learned potentials"}, "values": {"net_doping_per_cm3": [1e+18, 1e+19, 1e+20, 1e+21], "seebeck_coefficient_microvolt_per_K": {"300 K": [712, 514, 317, 126], "600 K": [773, 574, 376, 179], "900 K": [809, 610, 412, 214]}, "seebeck_coefficient_with_scattering_by_density_of_states_microvolt_per_K": {"300 K": [665, 466, 270, 87], "600 K": [742, 544, 346, 152], "900 K": [788, 589, 391, 196]}, "seebeck_coefficient_by_axis_microvolt_per_K": {"best conducting": {"300 K": [706, 507, 310, 121], "600 K": [772, 574, 376, 180], "900 K": [810, 611, 413, 216]}, "second": {"300 K": [713, 515, 317, 123], "600 K": [763, 564, 366, 165], "900 K": [793, 595, 396, 197]}, "third": {"300 K": [742, 543, 345, 150], "600 K": [799, 601, 403, 205], "900 K": [837, 639, 440, 243]}}, "conductivity_over_relaxation_time_1e18_per_ohm_m_s": {"300 K": [0.0056, 0.056, 0.55, 4.6], "600 K": [0.0035, 0.035, 0.34, 3.0], "900 K": [0.0025, 0.025, 0.24, 2.2]}, "conductivity_over_relaxation_time_by_axis_1e18_per_ohm_m_s": {"best conducting": {"300 K": [0.0089, 0.089, 0.87, 7.0], "600 K": [0.0053, 0.053, 0.52, 4.6], "900 K": [0.0038, 0.038, 0.38, 3.4]}, "second": {"300 K": [0.006, 0.06, 0.59, 5.0], "600 K": [0.0036, 0.036, 0.35, 3.1], "900 K": [0.0024, 0.024, 0.24, 2.1]}, "third": {"300 K": [0.0019, 0.019, 0.19, 1.8], "600 K": [0.0015, 0.015, 0.15, 1.4], "900 K": [0.0012, 0.012, 0.12, 1.1]}}, "fermi_level_below_the_valence_band_top_eV": {"300 K": [-0.16, -0.1, -0.04, 0.03], "600 K": [-0.38, -0.26, -0.14, -0.01], "900 K": [-0.61, -0.43, -0.25, -0.06]}, "conductivity_mass_in_electron_masses": {"300 K": [5.0, 5.0, 5.1, 6.1], "600 K": [8.1, 8.2, 8.3, 9.4], "900 K": [11, 11, 12, 13]}, "seebeck_mass_in_electron_masses": {"300 K": [5.5, 5.5, 5.4, 4.8], "600 K": [4.4, 4.4, 4.3, 4.0], "900 K": [3.8, 3.8, 3.8, 3.6]}, "highest_power_factor_over_relaxation_time_1e10_W_per_m_K2_s": {"300 K": 8.4, "600 K": 9.6, "900 K": 10}, "doping_at_that_power_factor_per_cm3": {"300 K": 5e+20, "600 K": 8e+20, "900 K": 1e+21}, "seebeck_coefficient_at_that_power_factor_microvolt_per_K": {"300 K": 182, "600 K": 195, "900 K": 214}, "gap_of_these_bands_eV": 5.77}, "ground_state": {"method": "r²SCAN", "program": "dft", "energy_above_hull_meV_per_atom": 0, "magnetic_order": "none"}, "notes_on_the_results": {"notes": ["The holes are so heavy that they may hop rather than move in bands, which the calculation assumes.", "The bands have a gap of 5.77 eV, against a gap of 5.77 eV without spin–orbit coupling.", "Within 0.3 eV of their top, the valence bands have maxima at the zone-boundary point k = (0, 0.5, −0.5) (one valley). Here k is in the reciprocal axes of the conventional cell. Valleys with a barrier of under 15 meV between them count as one.", "The highest power factor is sought among the dopings of 10¹⁷ to 10²¹ per cm³ that give the coefficient the carriers' own sign, and leave the Fermi level within 0.5 eV of the gap. At 900 K it is still rising at one of those limits."]}, "run_times": {"this_property": ["r²SCAN+SOC single point with band energies, 3 runs (21 atoms, 45 k-points): from 42 s (bands at 74 k-points) to 86 s (bands at 180 k-points) on 16 vCPUs (AMD EPYC), summing to 2.9 min.", "BoltzTraP2, band interpolation and Boltzmann transport (21 atoms, 12 bands, 285 irreducible k-points): 7 s on 4 vCPUs (AMD EPYC).", "BoltzTraP2, band interpolation and search for valleys (21 atoms, 12 bands, 285 irreducible k-points): 3 s on 4 vCPUs (AMD EPYC).", "Together these used 47 vCPU-minutes."]}}